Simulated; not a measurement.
{"formula": "RuSbO4", "space_group": "I4_1md", "property": "a calculation that gave no result", "of": {"calculation": "magnetocrystalline anisotropy", "settings": {"functional": "r2SCAN", "self-consistent": true}}, "method": {"name": "magnetocrystalline anisotropy, for the crystal as relaxed in r²SCAN", "program": "dft"}, "notes": ["The remaining notes are on the crystal's structure and ground state.", "The magnetic orders were compared without spin–orbit coupling, which is strong on Ru, and can change which is lowest.", "r²SCAN can choose the wrong magnetic order, or give one to a crystal that really has none."], "caution": "The crystal's structure or ground state is in some doubt; see the notes after the results.", "structure": {"cell": {"a": 6.551, "c": 6.303}, "sites": [["Ru", "4a", 0, 0, 0], ["Sb", "4a", 0, 0, 0.4913], ["O", "8b", 0, 0.1923, 0.7377], ["O", "8b", 0, 0.1953, 0.248]], "relaxed_in": "r²SCAN", "starting_structure": "a calculated one from the Alexandria database"}, "ground_state": {"method": "r²SCAN", "program": "dft", "energy_above_hull_meV_per_atom": 0, "magnetic_order": "antiferromagnetic"}, "notes_on_the_results": {"notes": ["The anisotropy is not settled, since letting the spins cant changes it by more than their canting explains, as where the runs fill the orbitals in different ways. The finest k-mesh has 125 points, with a smearing of 0.05 eV.", "The remaining notes are on the crystal's structure and ground state.", "Without a U, the gap in r²SCAN of a compound with moments on an open d shell can be several times too narrow."]}, "run_times": {"this_calculation": ["r²SCAN single point with force-theorem magnetic anisotropy, stopped by an error (12 atoms, 5×5×5 k-mesh, spin-polarised): 29 s on 16 vCPUs (AMD EPYC).", "r²SCAN single point (12 atoms, 5×5×5 k-mesh, spin-polarised): 46 s on 4 vCPUs (AMD EPYC).", "pymatgen, Ewald sums of magnetic dipoles: 1 s on 4 vCPUs (AMD EPYC).", "r²SCAN+SOC single point, 4 runs (12 atoms, 5×5×5 k-mesh): 26 s to 1.8 min each on 16 vCPUs (AMD EPYC), summing to 3.9 min.", "Together these used 72 vCPU-minutes."]}}